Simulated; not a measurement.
{"material": "Cd(0001) on Nb-ended Nb₂AlC(0001) (211 MAX structure)", "family": "metal films on conducting carbides and nitrides", "design": {"metal": "Cd(0001)", "substrate": "Nb2AlC(0001):Nb"}, "interface": "Cd(0001) on Nb-ended Nb₂AlC(0001) (211 MAX structure)", "metal_structure": "hcp", "model": "A clean film on a clean face, at 0 K. It is strained to a common cell with at least six of its atoms to a layer, and never to a smaller one or a multiple of that, even where the two lattices match, so it usually meets the face at many different sites. The work of adhesion is the work to part them, or twice the metal's surface energy if that is less. The contact angle follows from it by the Young–Dupré equation.", "method": "r²SCAN+rVV10 with PAW at 450 eV, in the DFT code. The learned potential PET-MAD searched for the face's reconstruction and the film's placing, and DFT relaxed the lowest that it found, with the ceramic's lower half held and the film's outer layers rigid. There is no dipole correction. The metal's surface energy is for the film's own strain, by r²SCAN+rVV10, with its own PAW datasets and a smooth cutoff centred on 390 eV. The crystal was strained in the plane as the film is, and its planes' spacing was relaxed. A slab of eight such planes, with one cell in the plane and so no room to reconstruct, was relaxed, and counted from that crystal. With no strain that method gives 0.46 J/m², against 0.46 at 450 eV in the DFT code. Each material's crystal, the ceramic's surface energy and an insulator's band edges were calculated once beforehand, and aren't among this design's timed runs. The crystals and edges are from the DFT code, and a surface energy whose method isn't given above is from the DFT code.", "check_against_measurements": {"summary": "The work of adhesion was compared with published wetting, mostly read at second hand (Samsonov 1980, Xiao 1996, Nicholas 1998, Frage 2002, and others). Nearly all is of liquid drops, whose works were divided by 0.78, the median ratio of the liquids' measured tensions to the calculated surface energies. Only six pairs on these crystals were scored, too few for a verdict. Changes between Ag, Cu, Co and Ni on TiN were 0.89 J/m² off, against 1.68 for predicting none. The one change of substrate was 2.7 J/m² off, against a single doubtful angle for Co on ZrN, so the least change is supported only for a change of metal. On TiN and TiC, Ag, Cu, Co and Sn came out 0.5 to 1.2 J/m² too high. Pairs that reacted in the laboratory or were disputed were left out, though some are allowed here, such as Co on TiC. The angle was not scored, and the height is unchecked. Those six are all on the rock salt structure. Two that were found later, Cu on Mo₂C and Ag on Ti₂SnC, were missed by 0.1 and 0.2 J/m². The second was calculated to wet fully, so its value is just twice silver's surface energy. The other structures are unchecked, as are films of Sb, Bi and compounds.", "properties": {"work of adhesion": {"bar": "missed, with an error in a change of 1.30 J/m² where at most 0.45 was allowed, on 4 independent changes where 8 were needed", "least_change_taken_as_resolved": "1.5 J/m²"}}}, "warnings": ["This face's ending names its highest atoms, or an ionic crystal's highest cation, which needn't make up its whole outer plane."], "caution": "Some of these results are doubtful; see the notes after them.", "work_of_adhesion_J_per_m2": 1.03, "work_to_part_J_per_m2": 3.23, "work_to_part_before_sides_relax_J_per_m2": 3.38, "work_to_part_by_PET_MAD_J_per_m2": 2.95, "given_back_as_sides_relax_J_per_m2": {"film": 0.14, "ceramic": 0.01}, "contact_angle_degrees": 0, "metal_surface_energy_J_per_m2": 0.52, "ceramic_surface_energy_mean_of_both_faces_J_per_m2": 2.66, "first_layer_above_highest_ceramic_atom_angstrom": 2.43, "first_layer_to_nearest_ceramic_atom": {"Cd–Nb": {"least_angstrom": 2.98, "mean_angstrom": 3.0, "film_atoms": 7, "film_atoms_near_the_least": 7, "near_means_within_angstrom": 0.35}, "Cd–C": {"least_angstrom": 3.99, "mean_angstrom": 4.04, "film_atoms": 7, "film_atoms_near_the_least": 7, "near_means_within_angstrom": 0.35}, "Cd–Al": {"least_angstrom": 7.31, "mean_angstrom": 7.36, "film_atoms": 7, "film_atoms_near_the_least": 7, "near_means_within_angstrom": 0.35}}, "in_the_top_angstrom_of_a_cell_of_the_bare_face": "1 Nb", "area_angstrom2": 58.2, "film_principal_strains": [0.0438, 0.0438], "angle_as_laid_between_film_shortest_in_plane_bond_and_face_shortest_repeat_degrees": 21.8, "k_mesh": [4, 4, 1], "crystals": ["Nb₂AlC is indexed in P63/mmc, with a = 3.099 Å, c = 13.924 Å, as DFT relaxed it. It started from the Materials Project's entry mp-996162, which PET-MAD relaxed first."], "structure_relaxed_by_PET_MAD": {"cell_angstrom": [[-7.747, 2.684, 0.0], [-6.198, -5.368, 0.0], [0.0, 0.0, 33.133]], "elements": ["Nb", "Nb", "Nb", "Nb", "Nb", "Nb", "Nb", "C", "C", "C", "C", "C", "C", "C", "Nb", "Nb", "Nb", "Nb", "Nb", "Nb", "Nb", "Al", "Al", "Al", "Al", "Al", "Al", "Al", "Nb", "Nb", "Nb", "Nb", "Nb", "Nb", "Nb", "C", "C", "C", "C", "C", "C", "C", "Nb", "Nb", "Nb", "Nb", "Nb", "Nb", "Nb", "Al", "Al", "Al", "Al", "Al", "Al", "Al", "Cd", "Cd", "Cd", "Cd", "Cd", "Cd", "Cd", "Cd", "Cd", "Cd", "Cd", "Cd", "Cd", "Cd", "Cd", "Cd", "Cd", "Cd", "Cd", "Cd", "Cd", "Cd", "Cd", "Cd", "Cd", "Cd", "Cd", "Cd"], "positions_angstrom": [[-4.641, 0.888, 17.183], [-9.297, -1.798, 17.196], [-7.737, -4.475, 17.199], [-6.201, -1.789, 17.195], [-12.391, -1.782, 17.188], [-3.094, -1.792, 17.19], [-7.75, 0.891, 17.184], [-10.846, -2.687, 15.958], [-9.298, -0.007, 15.958], [-7.747, -2.687, 15.958], [-6.197, -0.002, 15.958], [-4.648, -2.681, 15.958], [-3.091, -0.004, 15.959], [-7.742, 2.682, 15.958], [-9.293, -3.581, 14.704], [-7.745, -0.898, 14.703], [-6.195, -3.58, 14.704], [-4.645, -0.897, 14.704], [-10.844, -0.896, 14.704], [-1.546, -0.897, 14.704], [-6.195, 1.788, 14.704], [-4.649, 0.895, 12.448], [-9.298, -1.79, 12.448], [-7.748, -4.473, 12.448], [-6.199, -1.789, 12.448], [-12.397, -1.789, 12.448], [-3.099, -1.789, 12.448], [-7.748, 0.894, 12.448], [-9.297, -3.578, 10.206], [-7.747, -0.895, 10.206], [-6.198, -3.578, 10.206], [-4.648, -0.895, 10.206], [-10.846, -0.895, 10.206], [-1.55, -0.895, 10.206], [-6.198, 1.789, 10.206], [-10.845, -2.683, 8.96], [-9.296, 0.0, 8.96], [-7.746, -2.683, 8.96], [-6.197, 0.0, 8.96], [-4.647, -2.683, 8.96], [-3.098, 0.0, 8.96], [-13.944, -2.683, 8.96], [-4.646, 0.896, 7.708], [-9.294, -1.788, 7.708], [-7.745, -4.472, 7.708], [-6.195, -1.788, 7.708], [-12.393, -1.788, 7.708], [-3.096, -1.788, 7.708], [-7.745, 0.896, 7.708], [-9.297, -3.578, 5.5], [-7.747, -0.894, 5.5], [-6.198, -3.578, 5.5], [-4.648, -0.894, 5.5], [-10.846, -0.894, 5.5], [-1.549, -0.894, 5.5], [-6.198, 1.789, 5.5], [-15.524, 1.807, 19.64], [-12.382, -3.569, 19.581], [-13.914, -0.862, 19.653], [-15.488, -3.545, 19.642], [-17.031, -0.952, 19.639], [-10.793, -0.915, 19.643], [-18.63, -3.607, 19.628], [-9.151, 0.468, 22.229], [-12.106, -0.663, 22.238], [-14.356, 1.263, 22.232], [-14.986, -1.818, 22.215], [-17.374, 0.239, 22.25], [-17.757, -2.844, 22.26], [-12.51, -3.722, 22.406], [-16.251, 1.543, 24.847], [-11.381, -2.291, 24.847], [-13.816, -0.374, 24.847], [-14.259, -3.441, 24.847], [-16.694, -1.524, 24.847], [-10.938, 0.777, 24.847], [-19.571, -2.674, 24.847], [-9.167, 0.521, 27.633], [-12.045, -0.629, 27.633], [-14.48, 1.288, 27.633], [-14.923, -1.78, 27.633], [-17.358, 0.138, 27.633], [-17.8, -2.93, 27.633], [-12.488, -3.696, 27.633]]}, "structure_relaxed_by_DFT": {"cell_angstrom": [[-7.747, 2.684, 0.0], [-6.198, -5.368, 0.0], [0.0, 0.0, 33.133]], "elements": ["Nb", "Nb", "Nb", "Nb", "Nb", "Nb", "Nb", "C", "C", "C", "C", "C", "C", "C", "Nb", "Nb", "Nb", "Nb", "Nb", "Nb", "Nb", "Al", "Al", "Al", "Al", "Al", "Al", "Al", "Nb", "Nb", "Nb", "Nb", "Nb", "Nb", "Nb", "C", "C", "C", "C", "C", "C", "C", "Nb", "Nb", "Nb", "Nb", "Nb", "Nb", "Nb", "Al", "Al", "Al", "Al", "Al", "Al", "Al", "Cd", "Cd", "Cd", "Cd", "Cd", "Cd", "Cd", "Cd", "Cd", "Cd", "Cd", "Cd", "Cd", "Cd", "Cd", "Cd", "Cd", "Cd", "Cd", "Cd", "Cd", "Cd", "Cd", "Cd", "Cd", "Cd", "Cd", "Cd"], "positions_angstrom": [[-4.647, 0.886, 17.138], [-9.302, -1.804, 17.152], [-7.737, -4.47, 17.156], [-6.215, -1.786, 17.153], [-12.4, -1.776, 17.144], [-3.103, -1.789, 17.149], [-7.757, 0.892, 17.14], [-10.851, -2.686, 15.95], [-9.302, -0.007, 15.953], [-7.751, -2.686, 15.944], [-6.202, 0.001, 15.946], [-4.651, -2.676, 15.95], [-3.093, -0.001, 15.951], [-7.745, 2.684, 15.947], [-9.296, -3.581, 14.693], [-7.749, -0.897, 14.692], [-6.198, -3.576, 14.693], [-4.649, -0.896, 14.693], [-10.846, -0.896, 14.694], [-1.548, -0.895, 14.694], [-6.198, 1.789, 14.693], [-4.651, 0.894, 12.439], [-9.298, -1.791, 12.44], [-7.749, -4.474, 12.44], [-6.2, -1.79, 12.439], [-12.398, -1.79, 12.439], [-3.101, -1.79, 12.44], [-7.749, 0.895, 12.439], [-9.297, -3.578, 10.206], [-7.747, -0.895, 10.206], [-6.198, -3.578, 10.206], [-4.648, -0.895, 10.206], [-10.846, -0.895, 10.206], [-1.55, -0.895, 10.206], [-6.198, 1.789, 10.206], [-10.845, -2.683, 8.96], [-9.296, 0.0, 8.96], [-7.746, -2.683, 8.96], [-6.197, 0.0, 8.96], [-4.647, -2.683, 8.96], [-3.098, 0.0, 8.96], [-13.944, -2.683, 8.96], [-4.646, 0.896, 7.708], [-9.294, -1.788, 7.708], [-7.745, -4.472, 7.708], [-6.195, -1.788, 7.708], [-12.393, -1.788, 7.708], [-3.096, -1.788, 7.708], [-7.745, 0.896, 7.708], [-9.297, -3.578, 5.5], [-7.747, -0.894, 5.5], [-6.198, -3.578, 5.5], [-4.648, -0.894, 5.5], [-10.846, -0.894, 5.5], [-1.549, -0.894, 5.5], [-6.198, 1.789, 5.5], [-15.541, 1.816, 19.595], [-12.389, -3.562, 19.528], [-13.922, -0.862, 19.611], [-15.496, -3.529, 19.598], [-17.032, -0.94, 19.591], [-10.805, -0.918, 19.6], [-18.657, -3.598, 19.586], [-9.152, 0.477, 22.206], [-12.1, -0.666, 22.21], [-14.376, 1.239, 22.198], [-14.998, -1.814, 22.189], [-17.386, 0.237, 22.221], [-17.772, -2.853, 22.236], [-12.516, -3.731, 22.356], [-16.248, 1.544, 24.796], [-11.378, -2.29, 24.796], [-13.813, -0.373, 24.796], [-14.256, -3.44, 24.796], [-16.691, -1.523, 24.796], [-10.936, 0.778, 24.796], [-19.568, -2.673, 24.796], [-9.165, 0.522, 27.581], [-12.042, -0.628, 27.581], [-14.477, 1.289, 27.581], [-14.92, -1.779, 27.581], [-17.355, 0.138, 27.581], [-17.798, -2.929, 27.581], [-12.485, -3.696, 27.581]]}, "work_of_adhesion_is_capped": "The calculated work to part is larger than the metal's own work of cohesion, so the work of adhesion is the latter. The work to part is the interface's, and a margin of under about 0.1 J/m² doesn't settle which would break first.", "notes_on_the_results": {"warnings": ["The first layer's atoms have moved sideways against one another by 1.1 Å in rms, so that layer has turned or rearranged under the rest of the film, and the results are for that structure. In PET-MAD this placing takes 2.95 J/m² to part, against a median of 2.95 for all 16.", "Relaxed from where they part, the two sides would give 3.34 J/m². The work to part is less, since a side lies lower when it's relaxed as it was first made.", "To fit the cell, the film's area is enlarged by over 5%. The metal's surface energy is that strained film's. The comparison with measurements used unstrained ones, so it doesn't test this one.", "The work to part, the contact angle and any cap on the work of adhesion are the strained film's too. A thick film or a drop would shed the strain, and its values would need a less strained cell."]}, "run_times": ["search of a film's placings with PET-MAD (84 atoms): 42 s on 16 vCPUs (Intel Xeon).", "r²SCAN+rVV10 relaxation of a slab, 5 runs (28 to 84 atoms): 39 to 389 s each on 16 vCPUs (AMD EPYC, Intel Xeon).", "r²SCAN+rVV10 relaxation of a metal's crystal and slab, 2 runs (2 to 8 atoms): 25 to 112 s each on 16 vCPUs (Intel Xeon)."]}